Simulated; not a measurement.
{"reaction": "TiH(NMe2)3 → Ti(NMe2)3 + H", "what": "Loss of H from tris(dimethylamido)hydridotitanium as a radical, in the gas", "ligands": {"NMe2": "dimethylamido"}, "about": "Each species is calculated as one uncharged molecule in vacuum, in its lowest form found, whatever its form in a real solid, liquid or vapour. Molecules are chosen to fill series, and some have never been made.", "series": ["Loss of H from MH(NMe2)3 as a radical, in the gas", "Loss of X from Ti(NMe2)3X as a radical, in the gas", "Loss of H from TiHZ3 as a radical, in the gas"], "method": {"program": "The DFT code, in Gaussian basis sets, with all electrons and scalar relativity (X2C).", "structures": "Shapes, conformers and spins were searched with the learned potential OrbMol-v2. The lowest few of each spin were then relaxed in PBE0-D3(BJ), which also gave the harmonic vibrations. That used x2c-TZVPPall on C and H, and the energies' basis on other atoms.", "energies": "Single points on those structures, each with a search for lower electronic states, in x2c-TZVPPall (quadruple zeta from K on) with added diffuse functions, and with no counterpoise correction. Open shells are unrestricted, and so is a singlet where that lowers it. Each species has the spin that is lowest in ωB97M-V, which is the main method. ωB97M(2) is a double hybrid. Its second-order term can fail badly for a partly filled d shell, above all in the first row.", "CCSD(T)": "On restricted Hartree–Fock orbitals, in x2c-TZVPPall, plus MP2's change on going to x2c-QZVPPall with added diffuse functions. Hf to Hg instead have cc-pwCVTZ-PP and cc-pwCVQZ-PP, with core potentials. The valence is correlated, with any shells just under it, and the rest is frozen. It isn't extrapolated to a complete basis.", "thermal_terms": "An ideal gas at 1 bar, of rigid rotors with PBE0-D3(BJ)'s unscaled harmonic vibrations. The entropy of modes under about 100 cm⁻¹ is damped by Grimme's formula. Only one conformer counts, so entropies and free energies of floppy molecules are rough. All the methods share these terms, and the spin–orbit shift.", "charges_and_bond_orders": "Intrinsic charges and spin populations come from the DFT code's own form of intrinsic atomic orbitals, and bond orders are Wiberg–Mayer indices in similar orbitals.", "spin_orbit_coupling": "Only degenerate radicals' first-order lowering is counted, from their PBE0 orbitals, or for a free atom from the DFT code's built-in PBE atom."}, "check_against_measurements": "This reaction counts as unchecked, as the check had too few cases like it. On 30 measured transition metals' bond enthalpies (nearly all to F, Cl or methyl, and none of them to Zr or Hf), ωB97M-V is off by a mean of 18 kJ/mol (4.8%), and passes the marks that were set beforehand.", "check_of_the_search": "Of 139 random reactions that were searched again, with 2.5 times the effort and other random starts, 0 of 263 species and 2 of 32 saddles came out over 4 kJ/mol lower. The largest fall in a barrier was 41 kJ/mol (13%). The reaction enthalpies moved by a mean of 0.1 kJ/mol (0.04%). That leaves out 1 whose repeat hadn't ended.", "products_less_reactants": {"enthalpy_at_298_K_kJ_per_mol": {"ωB97M-V": 278.6, "PBE0-D3(BJ)": 271.0, "r²SCAN-D4": 290.7, "ωB97M(2)": 292.8, "CCSD(T)": 299.2}, "agreement": "The 5 values agree on its sign. They span 28 kJ/mol, or 10% of ωB97M-V's.", "its_parts_kJ_per_mol": {"ωB97M-V electronic energy": 291.2, "spin–orbit shift": 0.0, "PBE0-D3(BJ) zero-point energy": -18.6, "heating to 298 K": 6.0}, "PBE0-D3(BJ)_entropy_at_298_K_J_per_mol_K": 119, "ωB97M-V_Gibbs_energy_at_1_bar_kJ_per_mol": {"298 K": 243, "500 K": 219, "700 K": 195}, "D3(BJ)_dispersion's_part_of_PBE0's_value_kJ_per_mol": 5.8}, "the_broken_bond_in_PBE0-D3(BJ)": {"ligand": "H", "distances_Å": {"Ti–H": 1.736}, "bond_order": 0.77, "relaxed_force_constant_N_per_m": 151, "ligand's_intrinsic_charge_e": -0.39, "ligand's_Bader_charge_e": -0.55, "electronic_energy_to_part_the_unrelaxed_fragments_kJ_per_mol": 304, "their_relaxation_afterwards_kJ_per_mol": {"the rest": -20, "the ligand": 0}}, "ceilings_on_the_rate": {"method": "A rough ceiling, as no path was searched: the equilibrium constant, times the rate at which the two products would rejoin if every collision of hard spheres 5 Å across did so, and at most kT/h. A barrier to rejoining, a change of spin or the need to line up makes the real rate lower, perhaps by powers of ten. It's the forward rate alone, in the high-pressure limit, so a small molecule at a reactor's pressure can be far slower, and a surface far faster. The rates aren't checked against measurements, and an error of 10 kJ/mol changes one 8-fold at 300 °C. The methods share their entropies, whose error can be tenfold too, and isn't in the spread.", "200 °C": {"log10_of_the_rate_per_s": {"ωB97M-V": -14.0, "PBE0-D3(BJ)": -13.2, "r²SCAN-D4": -15.3, "ωB97M(2)": -15.6, "CCSD(T)": -16.3}, "spread_across_methods_in_powers_of_ten": 3.1, "in_ωB97M-V": {"set_by": "the products' parting", "ΔH_kJ_per_mol": 280, "log10_of_the_prefactor_of_exp(−ΔH/RT)_per_s": 16.9}}, "300 °C": {"log10_of_the_rate_per_s": {"ωB97M-V": -8.7, "PBE0-D3(BJ)": -8.0, "r²SCAN-D4": -9.8, "ωB97M(2)": -9.9, "CCSD(T)": -10.5}, "spread_across_methods_in_powers_of_ten": 2.6, "in_ωB97M-V": {"set_by": "the products' parting", "ΔH_kJ_per_mol": 281, "log10_of_the_prefactor_of_exp(−ΔH/RT)_per_s": 16.9}}, "400 °C": {"log10_of_the_rate_per_s": {"ωB97M-V": -4.9, "PBE0-D3(BJ)": -4.3, "r²SCAN-D4": -5.8, "ωB97M(2)": -6.0, "CCSD(T)": -6.5}, "spread_across_methods_in_powers_of_ten": 2.2, "in_ωB97M-V": {"set_by": "the products' parting", "ΔH_kJ_per_mol": 281, "log10_of_the_prefactor_of_exp(−ΔH/RT)_per_s": 16.9}}}, "species": [{"species": "TiH(NMe2)3", "name": "tris(dimethylamido)hydridotitanium", "formula": "C6H19N3Ti", "spin": "singlet", "starts_relaxed": {"by the learned potential": 32, "by DFT, until clearly higher": 1}, "in_PBE0-D3(BJ)": {"bonds_to_the_centre": [{"ligand": "H", "count": 1, "distances_Å": {"Ti–H": 1.736}, "bond_order": 0.77, "relaxed_force_constant_N_per_m": 151, "ligand's_intrinsic_charge_e": -0.39}, {"ligand": "NMe2", "count": 3, "distances_Å": {"Ti–N": 1.88}, "bond_order": 1.03, "relaxed_force_constant_N_per_m": 323, "ligand's_intrinsic_charge_e": -0.28}], "angles_degrees": {"H–Ti–N": [107], "N–Ti–N": [112]}, "centre's_charge_e": {"intrinsic": 1.22, "Bader": 2.03}, "dipole_moment_D": 1.99, "highest_filled_level_eV": -6.28, "orbital_gap_eV": 5.75, "zero_point_energy_kJ_per_mol": 659.5, "entropy_at_298_K_J_per_mol_K": 513, "strongest_harmonic_infrared_bands_[cm⁻¹,km/mol]": [[640, 269], [985, 409], [1647, 376], [2977, 563], [3018, 201]], "atoms_Å": "Ti 0.000 0.000 0.000; H -0.969 1.381 0.409; C 2.142 0.970 1.492; N 1.290 -0.187 1.354; C 1.583 -1.230 2.295; H 3.198 0.719 1.324; H 1.864 1.745 0.768; H 2.057 1.420 2.490; H 0.915 -2.079 2.145; H 1.470 -0.883 3.332; H 2.615 -1.591 2.184; C 2.153 0.474 -2.105; N 0.792 0.356 -1.667; C -0.174 0.581 -2.716; H 2.838 0.292 -1.276; H 2.363 1.473 -2.511; H 2.384 -0.253 -2.896; H -1.195 0.501 -2.327; H -0.074 1.583 -3.151; H -0.069 -0.152 -3.529; C -1.833 -1.741 1.169; N -1.149 -1.486 -0.077; C -1.508 -2.400 -1.125; H -1.544 -1.004 1.927; H -2.922 -1.672 1.055; H -1.597 -2.738 1.566; H -0.964 -2.164 -2.040; H -1.269 -3.437 -0.850; H -2.584 -2.361 -1.345"}}, {"species": "Ti(NMe2)3", "name": "tris(dimethylamido)titanium", "formula": "C6H18N3Ti", "spin": "doublet", "⟨S²⟩_in_ωB97M-V": 0.754, "starts_relaxed": {"by the learned potential": 32, "by DFT, until clearly higher": 1}, "in_PBE0-D3(BJ)": {"bonds_to_the_centre": [{"ligand": "NMe2", "count": 3, "distances_Å": {"Ti–N": 1.912}, "bond_order": 0.94, "relaxed_force_constant_N_per_m": 294, "ligand's_intrinsic_charge_e": -0.37}], "angles_degrees": {"N–Ti–N": [120]}, "centre's_charge_e": {"intrinsic": 1.12, "Bader": 1.73}, "centre's_intrinsic_spin_population": 1.11, "dipole_moment_D": 0.0, "highest_filled_level_eV": -4.65, "orbital_gap_eV": 4.0, "zero_point_energy_kJ_per_mol": 640.9, "entropy_at_298_K_J_per_mol_K": 517, "strongest_harmonic_infrared_bands_[cm⁻¹,km/mol]": [[599, 210], [991, 456], [1292, 172], [2966, 762], [3002, 274]], "atoms_Å": "Ti 0.000 0.000 0.000; C 2.470 1.646 0.042; N 1.031 1.610 0.056; C 0.455 2.928 0.118; H 2.889 0.636 0.031; H 2.859 2.181 -0.837; H 2.869 2.151 0.934; H 0.750 3.463 1.033; H -0.637 2.882 0.096; H 0.770 3.545 -0.736; C -2.789 -0.985 0.243; N -1.807 -0.005 0.630; C -2.342 0.972 1.542; H -2.372 -1.697 -0.473; H -3.659 -0.514 -0.237; H -3.162 -1.555 1.107; H -2.731 0.500 2.455; H -1.574 1.685 1.849; H -3.170 1.542 1.092; C 1.922 -1.640 -1.560; N 0.781 -1.607 -0.683; C 0.298 -2.927 -0.370; H 1.687 -2.147 -2.507; H 2.773 -2.170 -1.108; H 2.254 -0.629 -1.811; H -0.545 -2.882 0.324; H -0.036 -3.466 -1.269; H 1.077 -3.539 0.106"}}, {"species": "H", "name": "hydrogen atom", "formula": "H", "smiles": "[H]", "spin": "doublet", "⟨S²⟩_in_ωB97M-V": 0.75}], "run_times": ["search over shapes, conformers and spins, with the learned potential OrbMol-v2, 2 runs (28 to 29 atoms): 261 to 570 s each on 4 vCPUs (AMD EPYC).", "PBE0-D3(BJ) relaxations and vibrations, in the DFT code, 2 runs (28 to 29 atoms): 170 to 239 s each on 16 vCPUs (AMD EPYC).", "single points in four functionals, with PBE0's charges and bond orders, in the DFT code, 2 runs (28 to 29 atoms): 100 to 211 s each on 16 vCPUs (AMD EPYC).", "PBE0-D3(BJ) relaxations and vibrations, in the DFT code (1 atoms): 4 s on 4 vCPUs (Intel Xeon).", "single points in four functionals, with PBE0's charges and bond orders, in the DFT code (1 atoms): 7 s on 4 vCPUs (Intel Xeon).", "CCSD(T) in a triple-zeta basis, and MP2 in a quadruple-zeta one, in the DFT code, 2 runs (28 to 29 atoms): 39 to 116 s each on one H200.", "CCSD(T) in a triple-zeta basis, and MP2 in a quadruple-zeta one, in the DFT code (1 atoms): 2 s on 4 vCPUs (AMD EPYC).", "PBE0-D3(BJ) single points of the two unrelaxed fragments, in the DFT code (28 atoms): 29 s on 8 vCPUs (AMD EPYC)."]}